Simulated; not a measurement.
{"series": "Reduction of Co(III) with 2 × L, at a net charge of +1, to Co(II), with no proton", "what_changes": "the ligand L", "about": "These values are gathered from the members' own records, and the series may have further members that aren't given here. A pair of members is compared in the methods that have both. The methods disagree on it if two put it in opposite orders, each by more than any stated margin, and it's otherwise too close to tell if one is within that margin. Signs are counted likewise. A percentage is null where the mean size is within the margin. Agreement between methods doesn't show that they're right.", "quantities": [{"quantity": "standard potential against the hydrogen electrode, in V, with 12 outer waters", "methods_and_checks": ["Single points in def2-TZVPD and SMD water, with any CCSD(T) in a local approximation (DLPNO) and near its basis limit, on B3LYP-D4's structures and vibrations of the lowest forms that a learned potential proposed, at 25 °C. Any CCSD(T) has ωB97M-V's outer waters. All methods share their arrangements, which scatter by about 6 kJ/mol a solute, so small differences between members may be chance. Against 76 potentials that were measured, or follow from measured constants, ωB97M-V's values with 12 outer waters were 0.20 V off on average (34% of their mean size), with a mean error of +0.12. The other methods' average misses were: PBE0-D3(BJ) 0.19, r²SCAN-D4 0.31, CCSD(T) 0.08 (on 12). Between like-charged cases that differ only in the ion or the ligand, the 104 changes were off by 35% of their measured mean size, and 96% of the 83 of 0.2 V or more had the right sign. Within one oxidation state, the 46 changes were off by 14% of their measured mean size, and 100% of the 35 of 0.2 V or more had the right sign. The check of ωB97M-V, whose marks were 0.3 V, 50% and 85%, was passed."], "members": [{"member": "chloride", "note": "[CoCl₂(H₂O)₄]⁺ + e⁻ ⇌ [CoCl₂(H₂O)₄]. Its record lists a doubt.", "ωB97M-V": 1.83, "PBE0-D3(BJ)": 2.03, "r²SCAN-D4": 1.08}, {"member": "fluoride", "note": "[CoF₂(H₂O)₄]⁺ + e⁻ ⇌ [CoF₂(H₂O)₄].", "ωB97M-V": 1.68, "PBE0-D3(BJ)": 1.91, "r²SCAN-D4": 1.01}, {"member": "peroxide", "note": "[Co(H₂O₂)(O₂)(H₂O)₄]⁺ + e⁻ ⇌ [Co(HO₂)₂(H₂O)₃] + H₂O. For a cluster of [Co(H₂O₂)(O₂)(H₂O)₄]⁺: Its O₂ has a spin population of 1.1 in ωB97M-V, and so is largely a radical. The centre's oxidation state is only formal. Its record lists a doubt.", "ωB97M-V": 0.52, "PBE0-D3(BJ)": 0.59, "r²SCAN-D4": 0.61}], "agreement": {"margin": 0.05, "all methods": {"on_each_member's_sign": {"agree": 3, "disagree": 0}, "on_each_pair's_order": {"agree": 3, "disagree": 0}}, "PBE0-D3(BJ) against ωB97M-V": {"on_each_member's_sign": {"agree": 3, "disagree": 0}, "on_each_pair's_order": {"agree": 3, "disagree": 0}, "mean_difference": 0.167, "mean_absolute_difference_as_percent_of_the_mean_size": 12.4, "mean_absolute_difference_in_changes_between_members_as_percent_of_their_mean_size": 12.2}, "r²SCAN-D4 against ωB97M-V": {"on_each_member's_sign": {"agree": 3, "disagree": 0}, "on_each_pair's_order": {"agree": 3, "disagree": 0}, "mean_difference": -0.443, "mean_absolute_difference_as_percent_of_the_mean_size": 37.5, "mean_absolute_difference_in_changes_between_members_as_percent_of_their_mean_size": 64.1}}}, {"quantity": "standard potential against the hydrogen electrode, in V, with no outer waters", "methods_and_checks": ["Single points in def2-TZVPD and SMD water, with any CCSD(T) in a local approximation (DLPNO) and near its basis limit, on B3LYP-D4's structures and vibrations of the lowest forms that a learned potential proposed, at 25 °C. Each species' form was chosen by ωB97M-V, allowing for outer waters, and so needn't be its lowest without them, or in another method. Against 76 potentials that were measured, or follow from measured constants, ωB97M-V's values with no outer waters were 0.47 V off on average (83% of their mean size), with a mean error of +0.43. The other methods' average misses were: PBE0-D3(BJ) 0.36, r²SCAN-D4 0.27, LC-ωPBE-D3(BJ) 0.44, CCSD(T) 0.29 (on 12). Between like-charged cases that differ only in the ion or the ligand, the 104 changes were off by 29% of their measured mean size, and 99% of the 83 of 0.2 V or more had the right sign. Within one oxidation state, the 46 changes were off by 18% of their measured mean size, and 100% of the 35 of 0.2 V or more had the right sign. The check of ωB97M-V, whose marks were 0.3 V, 50% and 85%, was missed."], "members": [{"member": "chloride", "note": "[CoCl₂(H₂O)₄]⁺ + e⁻ ⇌ [CoCl₂(H₂O)₄]. For [CoCl₂(H₂O)₄]⁺: Its closed shell is unstable: letting the spins polarise lowers PBE0's energy by 0.01 eV in a small basis, but the energies are the closed shell's. Its record lists a doubt.", "ωB97M-V": 2.28, "PBE0-D3(BJ)": 2.22, "r²SCAN-D4": 1.38, "LC-ωPBE-D3(BJ)": 2.07}, {"member": "fluoride", "note": "[CoF₂(H₂O)₄]⁺ + e⁻ ⇌ [CoF₂(H₂O)₄].", "ωB97M-V": 1.84, "PBE0-D3(BJ)": 1.86, "r²SCAN-D4": 1.0, "LC-ωPBE-D3(BJ)": 1.73}, {"member": "peroxide", "note": "[Co(H₂O₂)(O₂)(H₂O)₄]⁺ + e⁻ ⇌ [Co(HO₂)₂(H₂O)₃] + H₂O. For [Co(H₂O₂)(O₂)(H₂O)₄]⁺: Its O₂ has a spin population of 1.1 in ωB97M-V, and so is largely a radical. The centre's oxidation state is only formal. Its record lists a doubt.", "ωB97M-V": 0.57, "PBE0-D3(BJ)": 0.39, "r²SCAN-D4": 0.5, "LC-ωPBE-D3(BJ)": 0.4}], "agreement": {"margin": 0.05, "all methods": {"on_each_member's_sign": {"agree": 3, "disagree": 0}, "on_each_pair's_order": {"agree": 3, "disagree": 0}}, "PBE0-D3(BJ) against ωB97M-V": {"on_each_member's_sign": {"agree": 3, "disagree": 0}, "on_each_pair's_order": {"agree": 3, "disagree": 0}, "mean_difference": -0.0733, "mean_absolute_difference_as_percent_of_the_mean_size": 5.5, "mean_absolute_difference_in_changes_between_members_as_percent_of_their_mean_size": 11.7}, "r²SCAN-D4 against ωB97M-V": {"on_each_member's_sign": {"agree": 3, "disagree": 0}, "on_each_pair's_order": {"agree": 3, "disagree": 0}, "mean_difference": -0.603, "mean_absolute_difference_as_percent_of_the_mean_size": 38.6, "mean_absolute_difference_in_changes_between_members_as_percent_of_their_mean_size": 48.5}, "LC-ωPBE-D3(BJ) against ωB97M-V": {"on_each_member's_sign": {"agree": 3, "disagree": 0}, "on_each_pair's_order": {"agree": 3, "disagree": 0}, "mean_difference": -0.163, "mean_absolute_difference_as_percent_of_the_mean_size": 10.4, "mean_absolute_difference_in_changes_between_members_as_percent_of_their_mean_size": 5.8}}}]}